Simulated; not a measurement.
{"fragment": "CH3O", "formula": "CH3O", "face": "θ-CuAl₂(101)", "about": "Part of a network of reactions for the thermal atomic layer deposition of CuAl2 on itself. The slab was cut from the crystal at rev-vdW-DF2's lattice (a = 6.044, c = 4.870 Å), and is 6.3 Å thick, with its lowest 42% of atoms held and Al and Cu outermost. In rev-vdW-DF2 its surface energy is 20% above that of the lowest face that was tried, (001), at chemical potentials midway between those of the film's equilibria with its two neighbouring solids. In rev-vdW-DF2's tests of this slab with Cl, CO and an adatom, a finer k-mesh than the energies' moved an energy of adsorption by up to 0.03 eV (2.5%), a wider cell (where the site was the same) by 0.01 eV (1.1%), and more held layers by 0.11 eV (10.4%), where the percentages are of those energies' mean size. By rev-vdW-DF2's static energies this ending would take up more Al even at the film's Al-poor limit, so a lone fragment here binds to a face that would probably be partly covered. The film is taken to be this form of the crystal, though it may grow in another, or be amorphous.", "method": "Plane-wave PAW DFT. rev-vdW-DF2 made the structures and vibrations, from starts that learned potentials proposed, and r²SCAN+rVV10, optB88-vdW and RPBE are single points on those structures. optB88-vdW is close kin to rev-vdW-DF2, so their agreement shows little, and RPBE has no dispersion, so it binds large fragments too weakly. A star marks what is adsorbed. Each fragment is alone in its cell on a clean face, where a film that grows is crowded and rough. Energies are electronic, with no zero-point energy unless they say so. The slab is Al48Cu24, with its lowest 30 atoms held, in a cell of 1.41 nm² by 22.5 Å, with a dipole correction. Its k-mesh is 2×2 shifted for structures and 3×3 shifted for energies, which are extrapolated from a Gaussian smearing of 0.2 eV. Each energy had a search for lower electronic states. rev-vdW-DF2's also tested for a magnet, and the other methods have spin only where it found one. Free molecules and solids were relaxed in rev-vdW-DF2 too, in cells and meshes of their own, and each method has one cutoff for them and the slab. Atoms count as bonded within 1.22 times the sum of their covalent radii plus 0.1 Å, and hollows of different stacking aren't told apart. Wavenumbers are with the slab held still, so by the reduced mass the stretch of a bond to one of its atoms is too low, by up to about half where that atom is much the lighter.", "search": "The learned potential PET-MAD relaxed 40 starts, which were made by docking it at random sites. It then tried 16 changes to the lowest. Another learned potential relaxed 96 more starts. DFT relaxed 5 of the proposed structures.", "known_errors": ["Against 9 binding energies of H, O and small molecules on Ru, Rh and Ir, derived from measurements, the mean absolute error was 0.33 eV (29% of the mean size) in rev-vdW-DF2, 0.49 (43%) in r²SCAN+rVV10, 0.33 (29%) in optB88-vdW and 0.29 (25%) in RPBE. In rev-vdW-DF2, all of them were too strong. RPBE's error is mostly that of NH₃ and two alkanes, which it binds too weakly or not at all. In rev-vdW-DF2, 7 differences between them of over 0.2 eV (0.61 on average) were 25% off, and 100% had the right sign. So rev-vdW-DF2 missed our pass mark (0.2 eV and 25%, with differences under 50% off and 85% right in sign). Trends between faces are barely tested. No measured case had a halogen, a precursor or a large ligand, or was on Mo or a compound.", "A random 75 early fragments were searched again, about three times as hard and from another seed. In rev-vdW-DF2 that found a state over 0.1 eV lower (3% of a mean formation energy) in 6 of them, by at most 0.8 eV. The larger ones among them had had about 50 to 65 starts on PET-MAD, where later ones have 112."], "first_starts_that_became_something_else_on_PET-MAD": {"HCHO* + H*": 1}, "formation_energy_eV": {"reaction": "CH4(g) + H2O(g) → CH3O* + 1.5 H2(g)", "rev-vdW-DF2": -0.19, "r²SCAN+rVV10": -0.11, "optB88-vdW": -0.34, "RPBE": 0.48, "range": "0.82 eV, 293% of their mean size (0.23 eV without RPBE)", "signs": "differ, but only by RPBE's"}, "in_rev-vdW-DF2": {"bonded": "O to 2 Al", "bonds_to_the_slab_Å": {"O5–Al(s)": [1.86, 1.97]}, "own_bonds_Å": {"C1–H2": 1.1, "C1–H3": 1.1, "C1–H4": 1.1, "C1–O5": 1.45}, "bader_charge_e": -0.93, "bader_charges_e": {"C1": 0.44, "H2": 0.03, "H3": 0.03, "H4": 0.02, "O5": -1.45}, "work_function_eV": {"clean": 4.6, "with_it": 4.21}, "largest_move_of_a_slab_atom_Å": 0.62, "wavenumbers_cm-1": "54 93 130 195 288 381 967 1125 1149 1411 1434 1442 2927 3003 3020", "poses_and_their_eV_above_it_on_the_structures_mesh": [["O to 2 Al", 0.0], ["O to 1 Al and 1 Cu", 0.02]], "structure_Å": "C1 0.00 0.00 2.41; H2 0.71 0.84 2.42; H3 0.43 -0.85 2.96; H4 -0.95 0.31 2.87; O5 -0.25 -0.40 1.04; Al(s) 1.11 -0.83 -0.33; Al(s) -1.69 0.03 -0.05"}, "run_times": ["a search for a fragment's poses with the learned potential PET-MAD (77 atoms): 207 s on 16 vCPUs (AMD EPYC).", "relaxations with a learned potential, and not DFT (77 atoms): 18 s on one shared H100.", "rev-vdW-DF2 relaxation of a slab, 6 runs (72 to 77 atoms): 53 to 197 s each on 16 vCPUs (AMD EPYC, Intel Xeon).", "rev-vdW-DF2 single point on a slab, with a search for lower electronic states, 4 runs (72 to 77 atoms): 18 to 276 s each on 16 vCPUs (AMD EPYC, Intel Xeon).", "r²SCAN+rVV10 single point on a slab, with a search for lower electronic states, 2 runs (72 to 77 atoms): 152 to 166 s each on 16 vCPUs (Intel Xeon).", "optB88-vdW single point on a slab, with a search for lower electronic states, 2 runs (72 to 77 atoms): 28 to 77 s each on 16 vCPUs (AMD EPYC, Intel Xeon).", "RPBE single point on a slab, with a search for lower electronic states, 2 runs (72 to 77 atoms): 21 to 72 s each on 16 vCPUs (AMD EPYC, Intel Xeon).", "rev-vdW-DF2 force constants of an adsorbate by finite differences in the DFT code (77 atoms): 318 s on 16 vCPUs (AMD EPYC)."]}